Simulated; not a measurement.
{"formula": "CdTiGeO5", "space_group": "C2/c", "property": "orbital make-up of the electronic states", "method": {"name": "r²SCAN, with Löwdin's projections of the states", "program": "our DFT code", "known_error": "In our tests on 61 crystals, our DFT code and VASP agreed within 0.05 eV on a centre and 1 point on a share nine times in ten, but another choice of orbitals often changes a share by 10 to 60% of itself, and typically moves a centre by 0.1 eV, or by 0.3 for an early metal's d and 0.7 for a metal's p."}, "notes": ["Our DFT code projects the states on free atoms' orbitals, made orthogonal by Löwdin's method, and our own script averages over energy, so counts and shares are approximate.", "A shell's centre is the mean energy of the middle 80% of its filled states, over all its element's atoms, and its marks are the means around their 10% and 90% points. Its count includes its share of the bonds, so a formally empty shell has one too.", "What a shell has below the lowest energy that is counted, as in the 2s bands of N, O and F, is left out, so its count can be short.", "In our tests against measurement (in arXiv:1505.05245 and arXiv:2007.11150), r²SCAN put the d states of Zn and Cd 1.6 to 3.2 eV too high.", "Energies are from the valence-band top, and states are counted down to −12 eV, or −17 for Cd 4d and Ge 4s. A shell may have gaps between its marks, so its centre is a mean and needn't be a level. Weight in a distant band can pull a mark far out, and the centre too.", "The shares of the highest filled and the lowest empty state are means over any states that are degenerate with them. Those within 0.3 eV can differ, since a flatter band nearby can outweigh that state.", "The rest of the states lies in shells that aren't named, such as most elements' outer s, or in no orbital, as between the atoms. At the lowest empty state it is so large that the named shells are a poor description. Most metals' empty p shells aren't projected on, so their neighbours' counts and shares take in part of that weight.", "The remaining notes are on the crystal's structure and ground state.", "The gap in r²SCAN is typically 20 to 30% too narrow, by our tests."], "values": {"filled_shells": {"Cd 4d": {"electrons_per_atom": 10.0, "centre_eV": -6.31, "lower_mark_eV": -6.6, "upper_mark_eV": -5.1}, "Ti 3d": {"electrons_per_atom": 1.9, "centre_eV": -3.03, "lower_mark_eV": -5.1, "upper_mark_eV": -1.0}, "Ge 4s": {"electrons_per_atom": 0.5, "centre_eV": -6.89, "lower_mark_eV": -7.4, "upper_mark_eV": -5.2}, "Ge 4p": {"electrons_per_atom": 1.0, "centre_eV": -3.95, "lower_mark_eV": -5.3, "upper_mark_eV": -1.9}, "O 2p": {"electrons_per_atom": 5.0, "centre_eV": -2.23, "lower_mark_eV": -5.1, "upper_mark_eV": -0.4}}, "shares_within_0.3_eV_of_the_valence_band_top_percent": {"O 2p": 93, "Ti 3d": 3, "Cd 4d": 2, "the rest": 2}, "shares_within_0.3_eV_of_the_conduction_band_bottom_percent": {"Ti 3d": 67, "O 2p": 4, "the rest": 28}, "shares_of_the_highest_filled_state_percent": {"O 2p": 94, "Ti 3d": 3, "Cd 4d": 2, "the rest": 1}, "shares_of_the_lowest_empty_state_percent": {"Ti 3d": 52, "O 2p": 1, "the rest": 47}}, "structure": {"cell": {"a": 6.611, "b": 8.825, "c": 7.161, "beta": 113.85}, "sites": [["Cd", "4e", 0, 0.3263, 0.25], ["Ti", "4a", 0, 0, 0], ["Ge", "4e", 0, 0.6806, 0.25], ["O", "4e", 0, 0.0706, 0.25], ["O", "8f", 0.1113, 0.2074, 0.6129], ["O", "8f", 0.1884, 0.4443, 0.9228]], "relaxed_in": "r²SCAN", "starting_structure": "a calculated one from the Alexandria database"}, "ground_state": {"method": "r²SCAN", "program": "our DFT code", "energy_above_hull_meV_per_atom": 16, "magnetic_order": "none"}, "run_times": {"this_property": ["Our DFT code, r²SCAN single point with density of states (16 atoms, 100 k-points, 1,089-point k-mesh for the density of states): 52 s on 16 vCPUs (Intel Xeon)."]}}